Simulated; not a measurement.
{"formula": "Cs2NaLi2I5", "space_group": "C2/m", "property": "electric field gradients and quadrupole couplings", "method": {"name": "r²SCAN+rVV10", "program": "dft", "known_error": "In our tests on 74 crystals, 83 quadrupole couplings of various elements lay typically 10% from the measured ones, and within 25% four times in five, though small ones can be far off."}, "notes": ["The gradients are for atoms at rest. Vzz is the tensor's principal value of largest size. A coupling is the size of eQVzz/h, for the isotope's tabulated quadrupole moment Q (Stone, IAEA, INDC(NDS)-0833, 2021). A site's number counts its element's sites in the structure's order.", "Spin–orbit coupling is left out, which can move the gradients at and beside I. In our tests it moved some heavy elements' by next to nothing, and Bi's in Bi₂Se₃ by over half.", "The remaining notes are on the crystal's structure and ground state.", "The gap of a halide in r²SCAN+rVV10 is typically 25 to 35% too narrow, by our tests.", "With spin–orbit coupling a gap in r²SCAN+rVV10 is usually too narrow, so it needn't be nearer the real one than the gap without."], "caution": "Some of these results are doubtful; see the notes after them.", "values": {"sites": {"Cs": {"Vzz_1e21_V_per_m2": -2.66, "asymmetry": 0.91, "isotope": "133Cs", "quadrupole_coupling_size_MHz": 0.22, "highest_NQR_line_MHz": 0.043}, "Na": {"Vzz_1e21_V_per_m2": -0.105, "asymmetry": 0.91, "isotope": "23Na", "quadrupole_coupling_size_MHz": 0.263, "highest_NQR_line_MHz": 0.149}, "Li": {"Vzz_1e21_V_per_m2": 0.026, "asymmetry": 0.19, "isotope": "7Li", "quadrupole_coupling_size_MHz": 0.025, "highest_NQR_line_MHz": 0.013}, "I1": {"Vzz_1e21_V_per_m2": 10.7, "asymmetry": 0.55, "Vzz_axis": "towards a neighbouring Li", "isotope": "127I", "quadrupole_coupling_size_MHz": 179, "highest_NQR_line_MHz": 50.9}, "I2": {"Vzz_1e21_V_per_m2": 8.0, "asymmetry": 0.59, "Vzz_axis": "along b", "isotope": "127I", "quadrupole_coupling_size_MHz": 133, "highest_NQR_line_MHz": 37.7}, "I3": {"Vzz_1e21_V_per_m2": 4.01, "asymmetry": 0.36, "Vzz_axis": "at 14° to its shortest bond (to Li)", "isotope": "127I", "quadrupole_coupling_size_MHz": 66.7, "highest_NQR_line_MHz": 19.5}}}, "structure": {"cell": {"a": 16.602, "b": 4.737, "c": 11.039, "beta": 116.12}, "sites": [["Cs", "4i", 0.185, 0, 0.7231], ["Na", "2a", 0, 0, 0], ["Li", "4i", 0.4487, 0, 0.7031], ["I", "2d", 0, 0.5, 0.5], ["I", "4i", 0.1438, 0, 0.3174], ["I", "4i", 0.3929, 0, 0.0653]], "relaxed_in": "r²SCAN+rVV10", "starting_structure": "a calculated one, made by putting other elements into a structure from the Materials Project or the Crystallography Open Database and relaxing it with the learned potential PET-OMat"}, "ground_state": {"method": "r²SCAN+rVV10", "program": "dft", "energy_above_hull_meV_per_atom": 0, "magnetic_order": "none"}, "notes_on_the_results": {"notes": ["By Löwdin's projections, I1's p orbital along the axis of Vzz holds 1.85 electrons, and the two across it 1.83 each on average; I2's p orbital along the axis of Vzz holds 1.84 electrons, and the two across it 1.87 each on average; I3's p orbital along the axis of Vzz holds 1.84 electrons, and the two across it 1.86 each on average. These counts move charge from anions to cations, so they compare only between sites with like neighbours, and to about 0.03 electron. In our tests an imbalance of under 0.2 electron followed the gradient poorly.", "Where the asymmetry is near 1, Vzz's sign and axis say little."]}, "run_times": {"this_property": ["r²SCAN+rVV10 single point with electric field gradients (10 atoms, 108 k-points): 6 s on 16 vCPUs (AMD EPYC).", "r²SCAN+rVV10 single point (10 atoms, 108 k-points): 9 s on 16 vCPUs (AMD EPYC).", "Together these used 4.0 vCPU-minutes."]}}